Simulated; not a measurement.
{"formula": "Cr2Ru3Rh4", "space_group": "P-1", "property": "relaxed structure and formation energy", "method": {"name": "r²SCAN", "program": "dft", "known_error": "On magnetic metals in our tests, it missed measured formation enthalpies by 0.08 eV per atom and volumes by 2% on average. Its competing phases and elements may have used any of our builds. Put on one zero, their energies agreed within 0.13 meV per atom in nine of ten, but about one magnetic run in fifty ended in another state."}, "notes": ["A learned potential took the relaxation's first steps, and DFT finished it. No distortion of lower symmetry was looked for, except any that an order of spins or orbitals brings, so the crystal may be unstable against one.", "The hull is built from a list of measured and predicted phases of these elements, in the same method. Most of those were relaxed by a learned potential and then loosely by DFT, which in a few left the potential's cell as it was.", "In our tests the cohesive energies of 22 transition metals missed by 0.4 eV per atom on average, and a compound carries its elements' errors in proportion.", "The states at the Fermi level are averaged over about 0.1 eV.", "A label such as Cr1 counts that element's sites, in the structure's order.", "The formation energy is relative to antiferromagnetic bcc Cr, hcp Ru and fcc Rh.", "Our list of phases has no other structure of this formula, so none was compared.", "r²SCAN puts the magnetic metals Cr, Fe and Co too low in energy beside many of their compounds, so one that has been made can seem unstable, most of all where that element is among its competing phases. In our tests, the formation energies of CoSb, Co₂P, Zr₂Co, HfCo₂, FeGe, FeSi and Cr₃Si lay about 0.1 to 0.2 eV per atom above measured ones, but those of Pt's alloys with Cr or Fe (CrPt₃, FePt, FePt₃ and Fe₃Pt) lay about as far below.", "r²SCAN can give a metal moments that are too large, or that the real one lacks, and can choose the wrong order."], "structure": {"cell": {"a": 4.651, "b": 6.881, "c": 8.332, "alpha": 71.53, "beta": 73.99, "gamma": 89.79}, "sites": [["Cr", "2i", 0.1713, 0.2545, 0.4981], ["Cr", "2i", 0.2755, 0.0267, 0.2797], ["Ru", "2i", 0.0544, 0.4778, 0.7204], ["Ru", "2i", 0.2694, 0.8624, 0.611], ["Ru", "2i", 0.3879, 0.8054, 0.0549], ["Rh", "2i", 0.0571, 0.2995, 0.0574], ["Rh", "2i", 0.1659, 0.0868, 0.8266], ["Rh", "2i", 0.3853, 0.6411, 0.3889], ["Rh", "2i", 0.4968, 0.4114, 0.1709]], "relaxed_in": "r²SCAN", "before_relaxation": {"source": "a calculated one from the Alexandria database", "space_group": "P-1", "cell": {"a": 4.676, "b": 6.892, "c": 8.337, "alpha": 71.41, "beta": 73.87, "gamma": 89.76}, "sites": [["Cr", "2i", 0.1612, 0.2496, 0.4997], ["Cr", "2i", 0.2693, 0.026, 0.2809], ["Ru", "2i", 0.0529, 0.4792, 0.7164], ["Ru", "2i", 0.2636, 0.8715, 0.6034], ["Ru", "2i", 0.3906, 0.8091, 0.051], ["Rh", "2i", 0.0574, 0.3006, 0.0576], ["Rh", "2i", 0.1643, 0.0885, 0.823], ["Rh", "2i", 0.3835, 0.6426, 0.3883], ["Rh", "2i", 0.4914, 0.4056, 0.1783]]}}, "values": {"formation_energy_eV_per_atom": -0.032, "energy_above_hull_meV_per_atom": 70, "cohesive_energy_eV_per_atom": 5.32, "band_gap_eV": 0.0, "states_at_fermi_level_per_eV_per_atom": 0.88, "unenhanced_sommerfeld_coefficient_mJ_per_K2_per_mol_of_atoms": 2.08, "density_g_per_cm3": 11.23, "volume_Å3_per_atom": 13.45, "magnetic_order": "antiferromagnetic", "kind_of_order_is_decided_in_this_method": true, "net_moment_μB_per_formula_unit": 0.0, "dimensions_of_bonding": 3, "is_polar": false, "nearest_neighbours_Å": {"Cr–Ru": 2.59, "Cr–Rh": 2.6, "Ru–Ru": 2.61, "Ru–Rh": 2.63}, "neighbours": {"Cr1 and Cr2": "5 Ru at 2.59 to 2.72 Å, 5 Rh at 2.60 to 2.70 Å and 2 Cr at 2.67 to 2.71 Å [anticuboctahedron]", "Ru1": "2 Cr at 2.59 and 2.71 Å, 2 Ru at 2.61 and 2.67 Å and 8 Rh at 2.64 to 2.73 Å [anticuboctahedron]", "Ru2": "2 Ru at 2.61 and 2.69 Å, 6 Cr at 2.62 to 2.72 Å and 4 Rh (2 at 2.63, 1 at 2.67 and 1 at 2.69 Å) [anticuboctahedron]", "Ru3": "8 Rh at 2.65 to 2.73 Å, 2 Ru at 2.65 and 2.67 Å and 2 Cr at 2.67 and 2.71 Å [anticuboctahedron]", "Rh1": "1 Cr at 2.61 Å, 6 Rh at 2.63 to 2.72 Å and 5 Ru at 2.63 to 2.70 Å [anticuboctahedron]", "Rh2": "3 Cr (1 at 2.60, 1 at 2.66 and 1 at 2.70 Å), 4 Rh (2 at 2.63, 1 at 2.71 and 1 at 2.74 Å) and 5 Ru at 2.65 to 2.73 Å [anticuboctahedron]", "Rh3": "4 Cr (2 at 2.62 and 2 at 2.68 Å), 3 Rh (1 at 2.63, 1 at 2.67 and 1 at 2.71 Å) and 5 Ru at 2.64 to 2.73 Å [anticuboctahedron]", "Rh4": "2 Cr at 2.60 and 2.62 Å, 5 Ru at 2.63 to 2.70 Å and 5 Rh (1 at 2.69 and 4 at 2.71 Å) [anticuboctahedron]"}, "lowest_mixture_of_other_formulas": [{"formula": "CrRh3", "space_group": "Pm-3m", "share_of_atoms": 0.444, "formation_energy_eV_per_atom": -0.155, "structure_is_from": "the Materials Project"}, {"formula": "Ru", "share_of_atoms": 0.333}, {"formula": "CrRh", "space_group": "P4/mmm", "share_of_atoms": 0.222, "formation_energy_eV_per_atom": -0.15, "structure_is_by_analogy": true}], "energy_above_that_mixture_meV_per_atom": 70}, "run_times": {"relaxation_and_ground_state": ["The learned potential PET-OMat, first guess at the structure, which DFT may not use (18 atoms): 13 s on 4 vCPUs (AMD EPYC).", "r²SCAN single point, 2 runs (18 atoms, spin-polarised): 38 s (45 k-points) and 2.0 min (210 k-points, light settings) on 16 vCPUs (Intel Xeon).", "r²SCAN relaxation, 4 runs (spin-polarised): from 1.8 min (18 atoms, 200 k-points, 6 steps) to 4.7 min (36 atoms, 96 k-points, 5 steps) on 16 vCPUs (Intel Xeon), summing to 12 min.", "r²SCAN single point, 44 runs: from 36 s (18 atoms, 240 k-points, spin-polarised, light settings) to 5.5 min (36 atoms, 216 k-points, spin-polarised) on 16 vCPUs, summing to 73 min.", "r²SCAN single point with band energies, 2 runs (36 atoms, 216 k-points, bands at 140 k-points, spin-polarised): 4.3 to 8.1 min each on 16 vCPUs (Intel Xeon).", "Together these used 27 vCPU-hours."]}}